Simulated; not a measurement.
{"formula": "BiScS3", "space_group": "R3c", "property": "barrier to an ion's migration", "of": {"ion": "Sc", "charge": 3, "mechanism": "interstitial", "path": "the easiest"}, "method": {"name": "HSE06 in a supercell, on paths from nudged elastic bands in the learned potential PET-MAD", "program": "The DFT code, with UPET 0.3.1 and ASE 3.30 for the paths", "known_error": "In our tests on 21 barriers of charged defects in insulators, nearly all of them vacancies, HSE06 missed the measured one by 0.16 eV on average and was too low in 17, where r²SCAN missed by 0.13 eV; none of those had a charge of over 2, for which supercells err more."}, "notes": ["The barrier is the least energy, above the lowest form of one isolated interstitial, at which the hops that were found join into an endless path. The energy to make the interstitial, its binding to other defects, and zero-point motion are left out.", "The potential's own figures, the hops' lengths and the size corrections come from structures that the learned potential PET-MAD relaxed and DFT didn't. The potential was trained on r²SCAN, and has no notion of charge.", "Each energy has its own size correction, for the strain between the defect and its periodic copies, which the potential finds in a cell of 320 atoms.", "HSE06 samples the supercell's whole zone with one special k-point.", "The search follows a limited number of forms and hops, and can miss a lower path.", "Fixed settings of the search for hops, unless a run says otherwise: BFGS relaxes the defect's forms to 0.015 eV/Å or for 150 steps, whichever comes first. Each hop is first relaxed halfway along, in up to 5 of the roomiest ways past the atoms in between. Only hops that may bear on a barrier, and a few more, get a band, by one of those ways. Another way gets one only if its middle lies below that band's top, so a lower way can be missed. A band starts with 5 to 9 images between its ends, and has springs of 1 eV/Å² and the improved tangent. FIRE moves it to 0.3 eV/Å or for 25 steps, and then, with its top image climbing and looser limits for the others, to 0.04 eV/Å or for 80 steps. A band that passes a resting place is split there. A top image that hasn't settled is then moved on its own, by BFGS. A hop is given up if its ends relax to other places, if over 0.12 eV/Å is left on its top image, or if an atom jumps over 2.2 Å between images. In a larger cell BFGS relaxes each form and saddle to 0.01 eV/Å or for 110 steps, with a saddle kept from moving along its unstable mode, or along its band if none is found. It counts as lost there if its fastest atom's distance to one of its 4 nearest neighbours changes by over 0.3 Å. Any band still running 120 minutes into the search is stopped, and so is any relaxation at 180 minutes.", "Fixed settings of the denser bands in PET-MAD: up to 12 hops that still have no saddle, and may decide the easiest path or the barrier that was asked for, get such bands from two starts, and keep the lower. Those have 7 to 35 images between their ends, whatever number the run has set, and springs of 5 eV/Å². FIRE moves them whole for up to 250 steps, and only then do their top images climb, by BFGS. They are given up 220 minutes into the search, and in this potential the search's other two limits on time are 180 minutes longer than usual.", "Fixed settings of DFT's correction of a hop: it takes up to 10 quasi-Newton steps, which start from the potential's force constants and move no atom over 0.2 Å. They end once the next is predicted to change the energy by under 0.02 eV, or 0.06 after the last that is allowed, and that change is added. A saddle whose first forces reach 0.15 eV/Å (rms) is also tested by a step off it, if any step is left. HSE06 takes its own such steps after the semilocal functional's, from that one's geometry and force constants wherever it has settled the cell.", "The values leave out spin–orbit coupling.", "The remaining notes are on the crystal's structure and ground state.", "Without spin–orbit coupling, the gap in r²SCAN of a compound of Pb, Bi or Po can be far wider than the real one, as it is in PbTe and Bi₂Te₃.", "With spin–orbit coupling a gap in r²SCAN is usually too narrow, so it needn't be nearer the real one than the gap without."], "values": {"barrier_eV": 1.77, "path_crosses_the_crystal": "in all three directions", "hops_calculated_in_DFT": [{"between": "form A and form B", "length_Å": 2.97, "saddle_above_the_lowest_form_eV": 1.77}], "neighbours_of_the_moving_ion": {"at_the_limiting_saddle": "5 S at 2.43 to 2.74 Å and 1 Bi at 3.01 Å", "nearest_other_atom_there": "Sc at 3.24 Å", "nearest_S_there_had_they_not_moved": "1.99 to 3.51 Å"}, "size_correction_in_the_barrier_eV": 0.08, "by_the_learned_potential_alone": {"barrier_eV": 1.61, "energies_along_the_limiting_hop_without_size_correction_eV": [0.0, 0.46, 0.89, 1.14, 1.18, 1.38, 1.53, 1.39, 1.05], "limiting_hop_bows_by_Å": 1.2}}, "structure": {"cell": {"a": 6.83, "c": 17.834}, "sites": [["Bi", "6a", 0, 0, 0], ["Sc", "6a", 0, 0, 0.1996], ["S", "18b", 0.0614, 0.3481, 0.2727]], "relaxed_in": "r²SCAN", "starting_structure": "a calculated one, made by putting other elements into a structure from the Materials Project or the Crystallography Open Database and relaxing it with the learned potential PET-OMat"}, "ground_state": {"method": "r²SCAN", "program": "dft", "energy_above_hull_meV_per_atom": 38, "magnetic_order": "none"}, "notes_on_the_results": {"notes": ["The supercell has 80 atoms and repeats every 13.7 Å, with the crystal's lattice held. The interstitial is made by adding Sc³⁺, against a uniform background charge, so no polaron goes with it. A real interstitial may take a lower charge than that. The lattice is r²SCAN's, and HSE06's own could give another barrier. The potential has no notion of charge, so its own energies may be those of another charge.", "As the potential relaxes it, without DFT, the interstitial can rest in several forms. Form A is at (0.00, 0.00, 0.36), with 6 S at 2.58 to 2.71 Å, 1 Bi at 3.08 Å and 1 Sc at 3.22 Å. Form B, which is 1.06 eV higher, is at (0.01, 0.27, 0.44), with 5 S at 2.44 to 2.72 Å, 1 Bi at 2.93 Å and 2 Sc at 3.14 to 3.25 Å.", "The path also needs 1 other kind of hop, with a lower saddle, which this calculation left to the potential.", "For comparison, r²SCAN by the DFT code puts the limiting saddle 1.81 eV above the same form of the interstitial, with the same correction for the cell's size, where HSE06 has 1.77.", "On the interstitial as r²SCAN had relaxed it, HSE06 found forces of 0.11 eV/Å (rms), and took 2 steps, which moved atoms by up to 0.05 Å. On the saddle as r²SCAN had relaxed it, HSE06 found forces of 0.12 eV/Å (rms), and took 1 step, which moved atoms by up to 0.07 Å.", "Of 11 candidate hops, the potential has a finished band for 7. With no correction for the cell's size, it has the limiting hop's top at 1.53 eV. The lowest hops that this calculation left to the potential are one from form A to form B, of 2.24 Å, with its top at 1.10 eV; one from form B to form B, of 3.98 Å, at 1.46 eV; one from form A to form B, in which 2 atoms move, but not in step, by 3.12 and 2.89 Å, at 2.19 eV. Those with no finished band include one from form B to form B, in which 2 atoms move, by 2.81 and 2.81 Å, whose roughly relaxed middle lies at 2.37 eV.", "In the supercell the potential has 1.53 eV for the saddle that limits its own easiest path, and on the same structures, with no atom moved, a second potential, PET-OMat, has 1.54 eV."]}, "run_times": {"this_property": ["HSE06 single point, 6 runs: from 10 s (10 atoms, 3×3×3 k-mesh) to 1.8 min (81 atoms, 1 k-point, charged cell) on 16 vCPUs, summing to 7.6 min.", "The learned potential PET-MAD, relaxations and nudged elastic bands for an interstitial's hops, then single points of the smaller cell in PET-OMat (81 atoms, at least 7 paths, minima and saddles relaxed again with 321 atoms): 3.4 h on 16 vCPUs (AMD EPYC).", "The learned potential PET-MAD, finite-difference Hessian to precondition DFT's steps, 2 runs (81 atoms): 53 to 55 s each on 4 vCPUs (Intel Xeon).", "r²SCAN single point, 5 runs (81 atoms, 1 k-point, charged cell): 27 to 46 s each on 4 vCPUs (AMD EPYC), summing to 3.0 min.", "Together these used 57 vCPU-hours."]}}